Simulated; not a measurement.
{"title": "the dangling bond of (*Ge)₂(*SiH)Ge• taking F from COF₂, on Si₀.₅Ge₀.₅(100)-(2×1), with one H on each dimer atom", "sort": "a dangling bond's halogenation", "process": "chemical etching, by neutral molecules or atoms in a vacuum, with no ions, light or solvent", "equation": "(*Ge)₂(*SiH)Ge• + COF₂(g) → (*Ge)₂(*SiH)GeF + COF(g)", "notation": "A star marks an atom that is bound to the rest of the solid, a dot a dangling bond, and (g) one molecule or atom in the gas.", "surface": "Si₀.₅Ge₀.₅(100)-(2×1), with one H on each dimer atom. On the reacting Ge atom, H was taken off, which leaves a dangling bond.", "molecules": ["COF₂, carbonyl fluoride"], "series": [{"series": "A dangling bond takes a halogen from a molecule (the surface: Si₀.₅Ge₀.₅(100)-(2×1), with one H on each dimer atom; the site: 1; the atom's end groups: none; the atom's bonds to the solid: 3)", "what_changes": "the etchant", "here": "COF₂"}, {"series": "A dangling bond takes a halogen from a molecule (the etchant: COF₂; the atom's end groups: none; the atom's bonds to the solid: 3)", "what_changes": "the surface and its site", "here": "Si₀.₅Ge₀.₅(100)-(2×1), with one H on each dimer atom; site 1; (*Ge)₂(*SiH)Ge"}], "method": {"slab": "The slab was cut from the bulk crystal, with 7 atomic layers and an H-capped back. The lowest 2 layers and their H are held. For this record DFT relaxed all but the 32 held atoms of the slab's 79 (Ge₂₈Si₂₈H₂₃), in a periodic cell of 11.07 by 11.07 Å at 90° (1.22 nm²) that is 25 Å high. The cell's sides and the held atoms' places were set beforehand, with our DFT code, another plane-wave PAW code.", "dft": "Plane-wave PAW DFT in VASP 6.6.1, with a cutoff of 500 eV, a 2×2 mesh of k-points shifted from Γ by 0.5 and 0.5 of a step, Gaussian smearing of 0.01 eV and a dipole correction. Each gas is one molecule in a box, at the same cutoff. The PAW datasets are VASP's C_GW_new, F_GW_new, Ge_GW, Ge_d, H_GW, O_GW_new and Si, whose projectors are applied in real space on slabs. Of an element's two, the one with the d shell as valence is for its atoms in the bonds that the search named, those that leave, those bound to N, O or F before the step, and a gas's. Structures were converged on r²SCAN+rVV10's own forces, to 0.03 eV/Å unless a doubt says otherwise, by our optimiser, in which a learned potential only chooses the next point. Each energy is then a single point from a fresh start, with its total moment held at a whole number. Where a closed shell on a slab had orbitals that polarise easily, or a narrow gap, a start with opposed moments was tried too, and a triplet if that won, if the gap was narrow or, in r²SCAN+rVV10, if one atom had filled and empty levels close together. A molecule with a small gap was tried at other total moments. Other methods began from r²SCAN+rVV10's moments, and on a slab kept an open shell's total. The lowest state is given, and that search can miss a lower one. The values in HSE06-D3(BJ), rev-vdW-DF2 and RPBE are such single points on r²SCAN+rVV10's structures, and not those methods' own minima or saddles. RPBE has no dispersion term, so can put a state that dispersion binds, as it does a large adsorbed molecule, far too high. Short launches in RPBE start each run, seed its spins, and print the charges of r²SCAN+rVV10's orbitals, which they then hold still. Their energies and forces, of which VASP can warn, aren't used. HSE06's exact exchange is on VASP's coarser grid (PRECFOCK = Fast), which by an estimate puts about 1% of such cases off by 0.02 to 0.05 eV, or over 10% of a small value.", "search": "Paths were searched with the potential PET-MAD (PET-MAD-S 1.6, learned from r²SCAN without spin), with D3(BJ) added. From 1 choice of reacting atoms it relaxed 112 poses with the bonds half made, tried to climb from 18 of them to saddles, and drove the bonds from 10 other starts, and found 13 paths, repeats included. 2 of the lowest paths were then tried in DFT. The record gives one that runs downhill from the gas if there is one, and otherwise the lowest, preferring those without side reactions. Each saddle has a negative curvature in DFT, and was followed down on both sides. A lower path, or another reaction altogether, may exist. Any barrier between the gas and the path's start wasn't searched for in DFT. Beside those counts, a second search from 40 new starts, with another learned potential, offered DFT one further path. The path that is given came from it. The lowest product was also sought by a second search, from new starts.", "clusters": "A value “on a cluster” is the slab's in HSE06-D3(BJ), plus the named method's less HSE06-D3(BJ)'s on CH9F2Ge3OSi, which is cut from each structure around the reacting atoms, with H on its 8 cut bonds. A gas is its own cluster. Those runs are PySCF's, all-electron and scalar-relativistic (X2C), with density fitting and no counterpoise correction. The functionals are in x2c-TZVPPall with added diffuse functions, and the VV10 and rVV10 terms are evaluated on densities that were converged without them. Whatever the cluster leaves out, such as most of a molecule's binding by dispersion, stays the hybrid's. As a test of the cut, the change from r²SCAN+rVV10 to HSE06-D3(BJ) in the barrier differs by 0.04 eV between cluster and slab, or 3% of that value. In six steps of deposition, ωB97M-V's values on a cluster lay a mean 0.07 eV (6%) from its values on the whole slab in our DFT code, mostly binding more, and 0.19 eV (25%) for one adsorption.", "zero_point_terms": "They are harmonic, from the vibrations of 9 atoms at and around the reacting bonds, with all the others held. DFT's are from central differences of 0.03 Å, which soften the turning of an X–H, so that a free H₂'s or HF's reads up to about 200i cm⁻¹. "}, "known_errors": ["For five abstractions of H from silanes and germane by H or Br atoms in the gas, whose measured activation energies are 0.03 to 0.22 eV, r²SCAN+rVV10 and HSE06-D3(BJ) gave no barrier, and CCSD(T) on r²SCAN+rVV10's paths was 67% too low, so all missed our mark. These checks, and any counts of repeated searches, are from calculations in our DFT code, another code. The quickest 26 of 28 steps that were searched afresh in both codes had the same sort of outcome, though in one a search found only a part of the path. Their r²SCAN+rVV10 barriers and other energies differed by a mean 0.018 eV (under 2%), and by at most 0.05 eV but for two reaction energies (0.13 and 0.28 eV), whose searches probably found different products. The other 2 weren't compared.", "In a random 44 steps with a whole barrier, a harder search from another seed moved that by a mean 0.04 eV (3%), and lowered no highest saddle by over 0.05 eV, but in two it found only a barrier 0.3 or 0.5 eV (5 or 48%) higher. Of eight with a partial or stray path, it lowered one by 1.05 eV (75% of those barriers' mean). Of 11 with no barrier, it gave a saddle in one. ", "Energies are electronic ones, extrapolated to no smearing, with no zero-point, thermal or entropy terms and no spin–orbit coupling. They hold for this slab and coverage, and the slab's size wasn't varied for this case."], "doubts": ["Semilocal DFT spreads an unpaired electron too widely, which usually lowers a radical's barriers, and can remove them.", "The alloy is one random arrangement, with each layer half Ge and every dimer Si–Ge, whereas Ge gathers at a real face."], "reacting_bonds": {"mechanism_searched": "The reacting Ge atom takes F from the molecule, whose rest leaves as a radical.", "site_and_mechanism": "directly", "bonds_to_form": ["Ge52–F82"], "bonds_to_break": ["F82–C80"]}, "outcome": "One saddle was found on the path.", "values": [{"quantity": "barrier", "definition": "The energy of the saddle less that of the path's start.", "eV": {"r²SCAN+rVV10": 1.19, "HSE06-D3(BJ)": 1.46, "rev-vdW-DF2": 1.03, "RPBE": 1.16, "ωB97M-V on a cluster": 1.63}, "agreement": "The slab's 3 methods with dispersion span 0.43 eV, or 36% of r²SCAN+rVV10's value.", "zero_point_term_to_add_eV": {"r²SCAN+rVV10": -0.08}}, {"quantity": "saddle's energy from the gas", "definition": "The energy of the saddle less that of the reactants apart. It's negative where the saddle lies below the gas's level.", "eV": {"r²SCAN+rVV10": 0.96, "HSE06-D3(BJ)": 1.25, "rev-vdW-DF2": 0.83, "RPBE": 1.34, "ωB97M-V on a cluster": 1.43}, "agreement": "The slab's 3 methods with dispersion agree on the sign, and span 0.42 eV, or 44% of r²SCAN+rVV10's value. RPBE, without dispersion, has the same sign as r²SCAN+rVV10.", "zero_point_term_to_add_eV": {"r²SCAN+rVV10": -0.07}}, {"quantity": "reverse barrier", "definition": "The energy of the saddle less that of the path's end.", "eV": {"r²SCAN+rVV10": 0.82, "HSE06-D3(BJ)": 0.93, "rev-vdW-DF2": 0.6, "RPBE": 0.7, "ωB97M-V on a cluster": 1.18}, "agreement": "The slab's 3 methods with dispersion span 0.33 eV, or 40% of r²SCAN+rVV10's value.", "zero_point_term_to_add_eV": {"r²SCAN+rVV10": -0.01}}, {"quantity": "largest rise", "definition": "Each method's own largest rise from one state to a later one, between the reactants and the products, among the states that it calculated. In r²SCAN+rVV10 it's from the path's start to the saddle.", "eV": {"r²SCAN+rVV10": 1.19, "HSE06-D3(BJ)": 1.46, "rev-vdW-DF2": 1.03, "RPBE": 1.34, "ωB97M-V on a cluster": 1.63}, "agreement": "The slab's 3 methods with dispersion span 0.43 eV, or 36% of r²SCAN+rVV10's value.", "zero_point_term_to_add_eV": {"r²SCAN+rVV10": -0.08}}, {"quantity": "adsorption energy", "definition": "The energy of the path's start less that of the reactants apart. It's negative where the gas binds, before it reacts. Only places near the reacting sites were searched.", "eV": {"r²SCAN+rVV10": -0.23, "HSE06-D3(BJ)": -0.21, "rev-vdW-DF2": -0.2, "RPBE": 0.18, "ωB97M-V on a cluster": -0.2}, "agreement": "The slab's 3 methods with dispersion agree on the sign, and span 0.03 eV, or 13% of r²SCAN+rVV10's value. RPBE, without dispersion, has the opposite sign to r²SCAN+rVV10.", "zero_point_term_to_add_eV": {"r²SCAN+rVV10": 0.01}}, {"quantity": "reaction energy", "definition": "The energy of the products apart less that of the reactants apart. It's negative where the step releases energy. The surface after was relaxed from this path's end, and may not be in its lowest form.", "eV": {"r²SCAN+rVV10": 0.44, "HSE06-D3(BJ)": 0.57, "rev-vdW-DF2": 0.48, "RPBE": 0.44, "ωB97M-V on a cluster": 0.51}, "agreement": "The slab's 3 methods with dispersion agree on the sign, and span 0.13 eV, or 30% of r²SCAN+rVV10's value. RPBE, without dispersion, has the same sign as r²SCAN+rVV10.", "zero_point_term_to_add_eV": {"r²SCAN+rVV10": -0.1}}, {"quantity": "reaction energy before anything leaves", "definition": "The energy of the path's end less that of the reactants apart.", "eV": {"r²SCAN+rVV10": 0.14, "HSE06-D3(BJ)": 0.32, "rev-vdW-DF2": 0.23, "RPBE": 0.64, "ωB97M-V on a cluster": 0.24}, "agreement": "The slab's 3 methods with dispersion agree on the sign, and span 0.18 eV, or 129% of r²SCAN+rVV10's value. RPBE, without dispersion, has the same sign as r²SCAN+rVV10.", "zero_point_term_to_add_eV": {"r²SCAN+rVV10": -0.06}}, {"quantity": "desorption energy of what leaves", "definition": "The energy of the products apart less that of the path's end. It includes the surface's relaxation afterwards, and no barrier to it was searched for.", "eV": {"r²SCAN+rVV10": 0.31, "HSE06-D3(BJ)": 0.25, "rev-vdW-DF2": 0.25, "RPBE": -0.2, "ωB97M-V on a cluster": 0.27}, "agreement": "The slab's 3 methods with dispersion agree on the sign, and span 0.06 eV, or 19% of r²SCAN+rVV10's value. RPBE, without dispersion, has the opposite sign to r²SCAN+rVV10.", "zero_point_term_to_add_eV": {"r²SCAN+rVV10": -0.04}}], "rate_constants": {"about": "log₁₀ of rates in s⁻¹ over one saddle at one site, by harmonic transition-state theory. Each takes its method's energies, and r²SCAN+rVV10's quantum vibrations of the atoms that the zero-point terms cover, with those under 50 cm⁻¹ raised to that. The spread is that of the methods with dispersion. It isn't the whole error, since tunnelling, other paths, anharmonic motion and the other atoms' entropy are left out. None is given where a barrier is too low for the theory, or from a molecule that the method binds by under 3kT. They haven't been checked against measurements, and aren't rates of growth or etching.", "tables": [{"of": "From the gas over the saddle. It's for a free site and an ideal gas at 1 Torr, and holds while adsorbed molecules mostly desorb again. None is given where they would mostly fill the site.", "rates": [{"celsius": 25, "log10_per_second": {"r²SCAN+rVV10": -13.5, "HSE06-D3(BJ)": -18.5, "rev-vdW-DF2": -11.3, "RPBE": -19.9, "ωB97M-V on a cluster": -21.5}, "spread_in_decades": 10.2}, {"celsius": 250, "log10_per_second": {"r²SCAN+rVV10": -6.5, "HSE06-D3(BJ)": -9.4, "rev-vdW-DF2": -5.3, "RPBE": -10.2, "ωB97M-V on a cluster": -11.1}, "spread_in_decades": 5.8}, {"celsius": 600, "log10_per_second": {"r²SCAN+rVV10": -2.6, "HSE06-D3(BJ)": -4.3, "rev-vdW-DF2": -1.8, "RPBE": -4.8, "ωB97M-V on a cluster": -5.3}, "spread_in_decades": 3.5}]}, {"of": "From the path's start over the saddle. The molecule can desorb instead, so this doesn't rank gases by how readily they react.", "rates": [{"celsius": 25, "log10_per_second": {"r²SCAN+rVV10": -6.5, "HSE06-D3(BJ)": -11.2, "rev-vdW-DF2": -3.8, "RPBE": null, "ωB97M-V on a cluster": -14.0}, "spread_in_decades": 10.2}, {"celsius": 250, "log10_per_second": {"r²SCAN+rVV10": 1.7, "HSE06-D3(BJ)": -1.0, "rev-vdW-DF2": 3.2, "RPBE": null, "ωB97M-V on a cluster": -2.6}, "spread_in_decades": 5.8}]}, {"of": "Backwards from the path's end over the saddle. The molecule can desorb instead, so this doesn't rank gases by how readily they react.", "rates": [{"celsius": 25, "log10_per_second": {"r²SCAN+rVV10": -1.3, "HSE06-D3(BJ)": -3.2, "rev-vdW-DF2": 2.4, "RPBE": null, "ωB97M-V on a cluster": -7.5}, "spread_in_decades": 9.9}, {"celsius": 250, "log10_per_second": {"r²SCAN+rVV10": 4.6, "HSE06-D3(BJ)": 3.5, "rev-vdW-DF2": 6.7, "RPBE": null, "ωB97M-V on a cluster": 1.1}, "spread_in_decades": 5.6}, {"celsius": 600, "log10_per_second": {"r²SCAN+rVV10": 7.7, "HSE06-D3(BJ)": null, "rev-vdW-DF2": null, "RPBE": null, "ωB97M-V on a cluster": 5.6}}]}]}, "notes": ["A separate search over sites and conformers found no product of this equation alone that lies more than 0.05 eV below this path's."], "states": {"about": "All of these are r²SCAN+rVV10's, unless a key names another method. An atom's number is its place in the cell, and a bonded neighbour is any atom within about 1.3 times the sum of the covalent radii, which at a saddle can be a mere contact. Energies count from the surface before the step, with any arriving gas far away. An imaginary wavenumber is from DFT's curvature along a direction that the optimiser's model gave, so its size is roughly a lower limit. Stiff vibrations are the harmonic ones above 1300 cm⁻¹, of the atoms around the reacting bonds alone. An atom's moment is that within its Voronoi cell. A slab's gap and edges are those of the whole thin slab at its k-points, surface states and underside included, so they aren't the material's own. Those points omit Γ, so they can overstate even the slab's gap, and serve only to compare states. Where a molecule has no bound empty level, its LUMO is a state of its box. The dipole is the whole cell's, and is positive where its positive end is on top. Bader's charges are left out where their basins were doubtful, and on a slab with covalent bonds between like atoms, where their signs can mislead. Hirshfeld's are on another scale, and are usually several times smaller. ", "in_order": [{"state": "the surface before the step", "is": "a minimum", "stiff_vibrations_per_cm": [2156], "bonded_neighbours_Å": {"Ge52": "Ge44 2.45, Ge45 2.46, Si49 2.46"}, "hirshfeld_charges_e": {"Ge52": 0.01}, "moments_muB": {"cell": 1.0, "Ge52": 0.59}, "gap_eV": {"r²SCAN+rVV10": 0.89, "HSE06-D3(BJ)": 1.23}, "band_edges_from_the_vacuum_eV": {"r²SCAN+rVV10": {"highest_filled": -5.01, "lowest_empty": -4.12}, "HSE06-D3(BJ)": {"highest_filled": -5.16, "lowest_empty": -3.93}}, "dipole_e_Å": -0.01}, {"state": "the arriving gas", "is": "a molecule of COF₂", "lengths_Å": {"F82–C80": 1.32}, "stiff_vibrations_per_cm": [1967], "bonded_neighbours_Å": {"C80": "O81 1.17, F82 1.32, F83 1.32", "F82": "C80 1.32"}, "hirshfeld_charges_e": {"C80": 0.34, "F82": -0.06}, "homo_lumo_gap_eV": {"r²SCAN+rVV10": 7.49, "HSE06-D3(BJ)": 9.05}}, {"state": "the path's start", "is": "a minimum", "energy_eV": -0.23, "lengths_Å": {"Ge52–F82": 3.84, "F82–C80": 1.32}, "stiff_vibrations_per_cm": [1937, 2155], "bonded_neighbours_Å": {"Ge52": "Ge44 2.45, Ge45 2.45, Si49 2.46", "C80": "O81 1.18, F83 1.32, F82 1.32", "F82": "C80 1.32"}, "hirshfeld_charges_e": {"Ge52": -0.01, "C80": 0.33, "F82": -0.05}, "moments_muB": {"cell": 1.0, "Ge52": 0.55}, "gap_eV": {"r²SCAN+rVV10": 0.85, "HSE06-D3(BJ)": 1.2}, "dipole_e_Å": 0.11}, {"state": "the saddle", "is": "a saddle", "energy_eV": 0.96, "lengths_Å": {"Ge52–F82": 2.16, "F82–C80": 1.53}, "angles_deg": {"C80–F82–Ge52": 123}, "imaginary_wavenumber_per_cm": 540, "stiff_vibrations_per_cm": [1740, 2170], "bonded_neighbours_Å": {"Ge52": "F82 2.16, Ge45 2.43, Ge44 2.44, Si49 2.45", "C80": "O81 1.19, F83 1.35, F82 1.53", "F82": "C80 1.53, Ge52 2.16"}, "hirshfeld_charges_e": {"Ge52": 0.11, "C80": 0.22, "F82": -0.11}, "moments_muB": {"cell": 1.0, "C80": 0.41, "Ge52": 0.19}, "gap_eV": {"r²SCAN+rVV10": 0.71, "HSE06-D3(BJ)": 1.05}, "dipole_e_Å": -0.21}, {"state": "the path's end", "is": "a minimum", "energy_eV": 0.14, "lengths_Å": {"Ge52–F82": 1.79, "F82–C80": 2.5}, "stiff_vibrations_per_cm": [1878, 2167], "bonded_neighbours_Å": {"Ge52": "F82 1.79, Ge44 2.44, Ge45 2.45, Si49 2.45", "C80": "O81 1.18, F83 1.32", "F82": "Ge52 1.79"}, "hirshfeld_charges_e": {"Ge52": 0.18, "C80": 0.23, "F82": -0.25}, "moments_muB": {"cell": 1.0, "C80": 0.66, "O81": 0.16, "F83": 0.14}, "gap_eV": {"r²SCAN+rVV10": 1.37, "HSE06-D3(BJ)": 1.86}, "dipole_e_Å": -0.12}, {"state": "the surface after the step", "is": "a minimum", "lengths_Å": {"Ge52–F82": 1.77}, "stiff_vibrations_per_cm": [2168], "bonded_neighbours_Å": {"Ge52": "F82 1.77, Ge44 2.44, Ge45 2.45, Si49 2.46", "F82": "Ge52 1.77"}, "hirshfeld_charges_e": {"Ge52": 0.18, "F82": -0.26}, "gap_eV": {"r²SCAN+rVV10": 1.65, "HSE06-D3(BJ)": 2.04}, "band_edges_from_the_vacuum_eV": {"r²SCAN+rVV10": {"highest_filled": -5.38, "lowest_empty": -3.73}, "HSE06-D3(BJ)": {"highest_filled": -5.6, "lowest_empty": -3.56}}, "dipole_e_Å": -0.22}, {"state": "the leaving gas", "is": "a molecule of COF", "stiff_vibrations_per_cm": [1919], "bonded_neighbours_Å": {"C80": "O81 1.17, F83 1.33"}, "hirshfeld_charges_e": {"C80": 0.22}, "moments_muB": {"molecule": 1.0, "C80": 0.67, "O81": 0.17, "F83": 0.15}, "homo_lumo_gap_eV": {"r²SCAN+rVV10": 2.94, "HSE06-D3(BJ)": 4.02}}]}, "structures": {"about": "Positions in Å of the reacting groups and the atoms that hold them, with the vacuum along +z. The minima and saddles are r²SCAN+rVV10's. The slab is periodic in its plane, so two bonded atoms may be printed a cell apart.", "the path's start": "Ge44 6.83 1.43 13.95; Ge45 9.64 4.23 13.87; Si49 6.05 5.10 15.12; Ge52 7.76 3.33 15.17; C80 10.23 2.69 17.56; O81 11.03 2.74 16.70; F82 9.88 3.67 18.36; F83 9.56 1.62 17.93", "the saddle": "Ge44 6.81 1.38 13.94; Ge45 9.66 4.26 13.84; Si49 6.03 5.12 15.12; Ge52 7.73 3.36 15.01; C80 9.83 2.46 17.32; O81 10.73 2.59 16.55; F82 8.52 3.17 17.02; F83 9.42 1.27 17.82", "the path's end": "Ge44 6.82 1.40 13.94; Ge45 9.66 4.25 13.88; Si49 6.02 5.12 15.11; Ge52 7.73 3.35 15.09; C80 10.50 2.70 17.49; O81 11.04 2.72 16.45; F82 8.12 3.00 16.79; F83 10.14 1.64 18.18"}, "run_times": ["search for the step's paths with the learned potential PET-MAD and D3(BJ) (83 atoms): 2,318 s on 16 vCPUs (AMD EPYC).", "starts for a second search with the learned potential PET-MAD and D3(BJ) (83 atoms): 196 s on 8 vCPUs (AMD EPYC).", "searches for saddles and their ends with a learned potential, and not DFT (83 atoms): 34 s on one shared H100.", "single points on a second search's paths with the learned potential PET-MAD and D3(BJ) (83 atoms): 30 s on 4 vCPUs (Intel Xeon).", "search for the lowest product with the learned potential PET-MAD and D3(BJ) (83 atoms): 96 s on 16 vCPUs (AMD EPYC).", "first guesses at the step's saddles with the learned potential PET-MAD and D3(BJ) (83 atoms): 252 s on 16 vCPUs (AMD EPYC).", "relaxations with a learned potential, and not DFT (80 atoms): 10 s on one shared H100.", "checks of the proposed structures with the learned potential PET-MAD and D3(BJ) (83 atoms): 35 s on 8 vCPUs (AMD EPYC).", "single points of a molecule or a capped cluster in HSE06-D3(BJ), ωB97M-V, r²SCAN+rVV10, in a triple-zeta basis, in PySCF, 7 runs (3 to 17 atoms): 21 to 725 s each on 8 vCPUs (AMD EPYC)."]}